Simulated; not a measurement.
{"step": "SiH2OH* → SiH2* + OH*", "face": "tetragonal MoSi₂(110)", "about": "Part of a network of reactions for the thermal atomic layer deposition of MoSi2 on itself. The slab was cut from the crystal at rev-vdW-DF2's lattice (a = 3.215, c = 7.867 Å), and is 6.8 Å thick, with its lowest 50% of atoms held and Mo and Si outermost. In rev-vdW-DF2 its surface energy is 8% above that of the lowest face that was tried, (112), at chemical potentials midway between those of the film's equilibria with its two neighbouring solids. In rev-vdW-DF2's tests of this slab with Cl, CO and an adatom, a finer k-mesh than the energies' moved an energy of adsorption by up to 0.005 eV (0.2%), a wider cell (where the site was the same) by 0.007 eV (0.3%), and more held layers by 0.04 eV (2.1%), where the percentages are of those energies' mean size. The film is taken to be this form of the crystal, though it may grow in another, or be amorphous.", "method": "Plane-wave PAW DFT in our DFT code. rev-vdW-DF2 made the structures and vibrations, from starts that learned potentials proposed, and r²SCAN+rVV10, optB88-vdW and RPBE are single points on those structures. optB88-vdW is close kin to rev-vdW-DF2, so their agreement shows little, and RPBE has no dispersion, so it binds large fragments too weakly. A star marks what is adsorbed. Each fragment is alone in its cell on a clean face, where a film that grows is crowded and rough. Energies are electronic, with no zero-point energy unless they say so. The slab is Mo28Si56, with its lowest 42 atoms held, in a cell of 1.25 nm² by 25 Å, with a dipole correction. Its k-mesh is 2×2 shifted for structures and 3×3 for energies, which are extrapolated from a Gaussian smearing of 0.2 eV. Each energy had a search for lower electronic states. rev-vdW-DF2's also tested for a magnet, and the other methods have spin only where it found one. Wavenumbers are with the slab held still, so by the reduced mass the stretch of a bond to one of its atoms is too low, by up to about half where that atom is much the lighter. Reactants and products are each at their lowest found, and apart, from runs that aren't among those timed here. Atoms count as bonded within 1.22 times the sum of their covalent radii plus 0.1 Å, and hollows of different stacking aren't told apart.", "search": "The learned potential PET-MAD began 18 scans and 40 guesses with the bonds half made, and refined the lowest, which it also tried at 24 other places. Another learned potential climbed from 32 copies of the lowest tops. DFT tried 4 of the lowest paths, and a lower one may exist. Moves between sites and conformers are taken to be faster than the step. One calculator jumped between all these structures, which is the likely cause of any warning on its trajectory's energy.", "known_errors": ["Against 15 barriers of small molecules on Ru, Rh, Ir and NiAl, derived from measurements (three are those of functionals that match molecular beams, one of them RPBE), the mean absolute error was 0.41 eV (46% of the mean size) in rev-vdW-DF2, 0.50 (55%) in r²SCAN+rVV10, 0.35 (39%) in optB88-vdW and 0.16 (18%) in RPBE. On average rev-vdW-DF2 put the 7 from the gas 0.56 eV (77%) too low, the 5 splittings on the surface 0.29 eV (31%) too low and the 3 recombinations 0.28 eV (22%) too high. In rev-vdW-DF2, 29 differences between them of over 0.2 eV (0.87 on average) were 58% off, and 86% had the right sign. So rev-vdW-DF2 missed our pass mark (0.2 eV and 25%, with differences under 50% off and 85% right in sign). RPBE met it. Trends between faces are barely tested. No measured case had a halogen, a precursor or a large ligand, or was on Mo or a silicide.", "A random 162 steps were searched again on PET-MAD alone, about three times as hard and from another seed. In rev-vdW-DF2 its top was over 0.1 eV lower (about 14% of a typical barrier) in 24, and that much higher in 11. Only 10 of the lower ones were converged saddles that lead to the products, and those were at most 0.5 eV lower.", "As a test of the program alone, VASP made r²SCAN+rVV10 single points on the same structures for 1099 steps of smaller fragments without spin. Its barriers differed from our DFT code's by a mean 0.004 eV (0.6% of their mean size), and by at most 0.03."], "outcome": "The top is a saddle that was converged on DFT's forces, with a negative curvature along its mode. DFT relaxations from its two sides gave the structures before and after it. Those could stop at 0.05 eV/Å, so either may be a shelf and no true minimum.", "top_above_the_reactants_eV": {"rev-vdW-DF2": 0.68, "r²SCAN+rVV10": 0.76, "optB88-vdW": 0.67, "RPBE": 0.81, "range": "0.14 eV, 19% of their mean size (0.09 eV without RPBE)"}, "reaction_energy_eV": {"rev-vdW-DF2": -0.07, "r²SCAN+rVV10": -0.15, "optB88-vdW": -0.03, "RPBE": 0.12, "range": "0.27 eV, of values near zero (0.12 eV without RPBE)", "signs": "differ, but only by RPBE's"}, "rates": {"about": "By transition-state theory, at kT/h over the highest in free energy of the top and the two sides, with no tunnelling, diffusion or count of equivalent paths. Where two fragments meet, a constant is per site, and is to be multiplied by both coverages. The adsorbate's atoms vibrate harmonically on a rigid slab, with imaginary modes and those under 50 cm⁻¹ raised to that, which understates the entropy of what is loosely bound.", "°C": [200, 300, 400], "forward": {"rev-vdW-DF2_zero_point_change_to_the_top_eV": -0.03, "rev-vdW-DF2_prefactor_over_the_top_at_300_°C_per_s": "9.9e+11", "log10_rate_constant_per_s": {"rev-vdW-DF2": [5.0, 6.3, 7.1], "r²SCAN+rVV10": [4.2, 5.6, 6.5], "optB88-vdW": [5.2, 6.4, 7.2], "RPBE": [3.7, 5.1, 6.2], "range": [1.5, 1.3, 1.0], "range_without_RPBE": [1.0, 0.8, 0.7]}}, "backward": {"rev-vdW-DF2_zero_point_change_to_the_top_eV": 0.0, "rev-vdW-DF2_prefactor_over_the_top_at_300_°C_per_s": "7.4e+12", "log10_rate_constant_per_s": {"rev-vdW-DF2": [4.8, 6.2, 7.2], "r²SCAN+rVV10": [3.1, 4.9, 6.1], "optB88-vdW": [5.4, 6.7, 7.6], "RPBE": [5.5, 6.8, 7.7], "range": [2.4, 1.9, 1.6], "range_without_RPBE": [2.3, 1.8, 1.5]}}}, "in_rev-vdW-DF2": {"apart": {"SiH2OH*": "Si to 1 Mo and 1 Si; H to 1 Mo", "OH*": "O to 1 Mo and 1 Si", "SiH2*": "Si to 1 Mo and 2 Si; H to 1 Mo"}, "along_the_path": {"before": {"eV_against_the_top_on_the_structures_mesh": -0.69, "parting_O1–Si3_Å": 1.66, "bonded": "Si to 1 Mo and 1 Si; H to 1 Mo"}, "top": {"eV_against_the_top_on_the_structures_mesh": 0.0, "parting_O1–Si3_Å": 2.27, "bonded": "O to 1 Si; Si to 1 Mo and 2 Si; H to 1 Mo"}, "after": {"eV_against_the_top_on_the_structures_mesh": -0.32, "parting_O1–Si3_Å": 3.52, "bonded": "O to 1 Si; Si to 2 Mo and 2 Si; H to 1 Mo"}}, "at_the_top": {"bonds_to_the_slab_Å": {"O1–Si(s)": [1.81], "Si3–Si(s)": [2.28, 2.52], "Si3–Mo(s)": [2.49], "H5–Mo(s)": [1.84]}, "own_bonds_Å": {"O1–H2": 0.98, "O1–Si3": 2.27, "Si3–H4": 1.49, "Si3–H5": 1.74}, "bader_charge_e": -0.85, "bader_charges_e": {"O1": -1.36, "H2": 0.55, "Si3": 1.07, "H4": -0.61, "H5": -0.49}, "work_function_eV": {"clean": 4.45, "with_it": 4.28}, "d_band_centre_of_the_bonded_atoms_when_clean_eV": -0.11, "largest_move_of_a_slab_atom_Å": 0.5, "wavenumbers_cm-1": "194i 148 175 235 352 399 464 546 607 615 833 958 1500 2162 3614", "structure_Å": "O1 0.00 0.00 2.21; H2 0.02 0.81 2.75; Si3 -2.10 -0.74 1.78; H4 -2.39 -1.00 3.22; H5 -2.33 0.98 1.75; Si(s) 0.50 0.26 0.49; Si(s) -1.20 -1.80 -0.02; Si(s) -3.93 -1.21 0.12; Mo(s) -2.23 0.90 -0.08"}}, "run_times": ["a search for a fragment's poses with the learned potential PET-MAD (89 atoms): 278 s on 16 vCPUs (Intel Xeon).", "a search for a step's saddles with the learned potential PET-MAD (89 atoms): 1,025 s on 16 vCPUs (Intel Xeon).", "rev-vdW-DF2 search for a saddle and its ends in our DFT code, with the learned potential PET-MAD choosing the steps, 2 runs (89 atoms): 547 to 725 s each on 16 vCPUs (AMD EPYC).", "rev-vdW-DF2 relaxation of a slab in our DFT code (84 atoms): 23 s on 16 vCPUs (AMD EPYC).", "rev-vdW-DF2 single point on a slab in our DFT code, with a search for lower electronic states, 3 runs (84 to 89 atoms): 23 to 313 s each on 16 vCPUs (AMD EPYC).", "r²SCAN+rVV10 single point on a slab in our DFT code, with a search for lower electronic states, 2 runs (84 to 89 atoms): 89 to 109 s each on 16 vCPUs (AMD EPYC).", "optB88-vdW single point on a slab in our DFT code, with a search for lower electronic states, 2 runs (84 to 89 atoms): 34 to 71 s each on 16 vCPUs (AMD EPYC, Intel Xeon).", "RPBE single point on a slab in our DFT code, with a search for lower electronic states, 2 runs (84 to 89 atoms): 34 to 37 s each on 16 vCPUs (AMD EPYC).", "searches for saddles and their ends with a learned potential, and not DFT (89 atoms): 18 s on one shared H100.", "rev-vdW-DF2 force constants of an adsorbate by finite differences in our DFT code (89 atoms): 600 s on 16 vCPUs (AMD EPYC)."]}